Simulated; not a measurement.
{"formula": "C10H9O3N2Cl·H2O", "space_group": "P1", "property": "relaxed structure and formation energy", "method": {"name": "r²SCAN+rVV10", "program": "dft", "known_error": "On molecular and organic crystals with hydrogen in our tests, none with a Hubbard U, it put 14 formation energies 0.1 eV per atom below their measured enthalpies, and made volumes 5% too small, on average. Its competing phases and elements may have used any of our builds. Put on one zero, their energies agreed within 0.13 meV per atom in nine of ten, but about one magnetic run in fifty ended in another state."}, "notes": ["The hull is built from a list of measured and predicted phases of these elements, in the same method. Most of those were relaxed by a learned potential and then loosely by DFT, which in a few left the potential's cell as it was.", "The formation energy leaves out zero-point energy, which matters with so much hydrogen, and in our tests those of compounds rich in N–H bonds lay 0.06 to 0.19 eV per atom below their measured enthalpies.", "The cohesive energy is relative to free atoms, and not to free molecules.", "An organic compound can lie far above the hull and still keep, since its bonds change only over high barriers.", "A label such as C1 counts that element's sites, in the structure's order.", "The formation energy is relative to graphite, H₂ molecules, O₂ molecules, N₂ molecules and Cl₂ molecules.", "Our list of phases has no other structure of this formula, so none was compared.", "In a crystal of molecules, the gap in r²SCAN+rVV10 was typically 35 to 45% narrower than by G₀W₀ in our tests."], "structure": {"cell": {"a": 6.519, "b": 6.813, "c": 6.961, "alpha": 74.84, "beta": 81.81, "gamma": 61.64}, "sites": [["C", "1a", 0, 0, 0], ["C", "1a", 0.0094, 0.3719, 0.3891], ["C", "1a", 0.0858, 0.3786, 0.8687], ["C", "1a", 0.2097, 0.9764, 0.9059], ["C", "1a", 0.2548, 0.1648, 0.8383], ["C", "1a", 0.4846, 0.1237, 0.7422], ["C", "1a", 0.585, 0.6821, 0.4061], ["C", "1a", 0.7624, 0.4385, 0.458], ["C", "1a", 0.8337, 0.2155, 0.0265], ["C", "1a", 0.8746, 0.4049, 0.9618], ["H", "1a", 0.0366, 0.7355, 0.4407], ["H", "1a", 0.0862, 0.0455, 0.4485], ["H", "1a", 0.1166, 0.527, 0.8232], ["H", "1a", 0.3413, 0.8104, 0.8831], ["H", "1a", 0.3751, 0.472, 0.6105], ["H", "1a", 0.44, 0.6993, 0.3294], ["H", "1a", 0.5127, 0.7511, 0.5393], ["H", "1a", 0.6593, 0.7872, 0.3101], ["H", "1a", 0.7439, 0.5718, 0.9829], ["H", "1a", 0.9078, 0.872, 0.6064], ["H", "1a", 0.9658, 0.8539, 0.0524], ["O", "1a", 0.0561, 0.8137, 0.531], ["O", "1a", 0.0771, 0.5175, 0.3247], ["O", "1a", 0.155, 0.1552, 0.3986], ["O", "1a", 0.6461, 0.9293, 0.7542], ["N", "1a", 0.513, 0.3118, 0.6384], ["N", "1a", 0.727, 0.2713, 0.5628], ["Cl", "1a", 0.5694, 0.2511, 0.1428]], "relaxed_in": "r²SCAN+rVV10", "before_relaxation": {"source": "a measured one from the Crystallography Open Database", "space_group": "P1", "cell": {"a": 6.652, "b": 6.935, "c": 7.099, "alpha": 73.83, "beta": 80.18, "gamma": 61.61}, "sites": [["C", "1a", 0, 0, 0], ["C", "1a", 0.0052, 0.3724, 0.3913], ["C", "1a", 0.0898, 0.3712, 0.8714], ["C", "1a", 0.2086, 0.9758, 0.908], ["C", "1a", 0.256, 0.1604, 0.8417], ["C", "1a", 0.4861, 0.1192, 0.7452], ["C", "1a", 0.5864, 0.6747, 0.409], ["C", "1a", 0.7617, 0.4335, 0.4598], ["C", "1a", 0.8367, 0.2123, 0.0256], ["C", "1a", 0.8802, 0.397, 0.9613], ["H", "1a", 0.043, 0.7434, 0.4584], ["H", "1a", 0.105, 0.0684, 0.3964], ["H", "1a", 0.1213, 0.4971, 0.8295], ["H", "1a", 0.3213, 0.8319, 0.8896], ["H", "1a", 0.391, 0.4364, 0.6164], ["H", "1a", 0.4592, 0.6864, 0.3467], ["H", "1a", 0.5292, 0.7319, 0.5289], ["H", "1a", 0.656, 0.7638, 0.3182], ["H", "1a", 0.7664, 0.5408, 0.9789], ["H", "1a", 0.928, 0.8584, 0.5924], ["H", "1a", 0.9685, 0.8742, 0.0449], ["O", "1a", 0.056, 0.8114, 0.5333], ["O", "1a", 0.0705, 0.5166, 0.3275], ["O", "1a", 0.1506, 0.1591, 0.4013], ["O", "1a", 0.643, 0.9292, 0.7597], ["N", "1a", 0.5133, 0.3058, 0.6401], ["N", "1a", 0.7273, 0.2675, 0.5634], ["Cl", "1a", 0.5732, 0.2473, 0.1403]]}}, "values": {"formation_energy_eV_per_atom": -0.355, "energy_above_hull_meV_per_atom": 255, "cohesive_energy_eV_per_atom": 4.82, "band_gap_eV": 3.0, "gap_is_direct": true, "least_direct_gap_eV": 3.0, "density_g_per_cm3": 1.64, "volume_Å3_per_atom": 9.38, "magnetic_order": "none", "dimensions_of_bonding": 0, "is_polar": true, "nearest_neighbours_Å": {"H–O": 0.98, "H–N": 1.02, "C–H": 1.08, "C–O": 1.23, "C–N": 1.28, "C–C": 1.38, "C–Cl": 1.73}, "neighbours": {"C1, C3, C4 and C10": "1 H at 1.08 Å and 2 C at 1.38 to 1.40 Å (C–C–C 119 to 121°)", "C2": "2 O at 1.23 and 1.31 Å (120° apart) and 1 C at 1.49 Å", "C5": "3 C (2 at 1.40 and 1 at 1.48 Å)", "C6": "1 O at 1.23 Å, 1 N at 1.38 Å and 1 C at 1.48 Å", "C7": "3 H at 1.09 Å and 1 C at 1.48 Å", "C8": "1 N at 1.28 Å and 2 C at 1.48 and 1.49 Å", "C9": "2 C at 1.39 Å (121° apart) and 1 Cl at 1.73 Å", "H1 and H10": "1 O at 0.98 Å, facing 1 O at 1.77 to 1.79 Å (O–H···O 161 to 170°)", "H2": "1 O at 1.01 Å, facing 1 O at 1.63 Å (O–H···O 163°)", "H3, H4, H6, H7, H8, H9 and H11": "1 C at 1.08 to 1.09 Å", "H5": "1 N at 1.02 Å, facing 1 O at 2.26 Å (N–H···O 175°)", "O1": "2 H at 0.98 Å (106° apart)", "O2 and O4": "1 C at 1.23 Å", "O3": "1 H at 1.01 Å and 1 C at 1.31 Å", "N1": "1 H at 1.02 Å, 1 N at 1.34 Å and 1 C at 1.38 Å (N–N–C 117°)", "N2": "1 C at 1.28 Å and 1 N at 1.34 Å (C–N–N 120°)", "Cl": "1 C at 1.73 Å"}, "lowest_mixture_of_other_formulas": [{"formula": "NH4HCO3", "space_group": "Pccn", "share_of_atoms": 0.357, "formation_energy_eV_per_atom": -0.965, "structure_is_from": "the Materials Project"}, {"formula": "C", "share_of_atoms": 0.321}, {"formula": "NH4Cl", "space_group": "P-43m", "share_of_atoms": 0.214, "formation_energy_eV_per_atom": -0.706, "structure_is_from": "the Materials Project"}, {"formula": "H2O", "space_group": "R-3", "share_of_atoms": 0.107, "formation_energy_eV_per_atom": -1.067, "structure_is_from": "the Materials Project"}], "energy_above_that_mixture_meV_per_atom": 255}, "measured": ["Measured at 118 K: a = 6.652 Å, b = 6.935 Å, c = 7.099 Å, α = 73.83°, β = 80.18° and γ = 61.61° (Wong et al., Acta Crystallographica E, 2009; COD 2221531). The relaxed volume is 5.0% smaller. In the measured cell, the relaxed fractional coordinates put every atom but H within 0.05 Å of its measured place, and every H within 0.41 Å. A measured place of H is often rough, above all where it was found with X-rays, which hardly see H and put it too near the atom that it is bonded to.", "Measured: volume 9.87 Å³/atom (118 K, diffraction)."], "notes_on_the_results": {"notes": ["DFT reaches this structure both by itself and after a learned potential has taken the relaxation's first steps. No distortion of lower symmetry was looked for, except any that an order of spins or orbitals brings, so the crystal may be unstable against one.", "Its volume ends 5% smaller than in the measured structure from which it began. The calculation leaves out thermal and zero-point expansion.", "The strongest bonds, judged by their lengths, form separate C₁₀H₉O₃N₂Cl and H₂O groups, and the shortest contact between those is H–O at 1.63 Å. Between atoms other than H it is O–O at 2.61 Å.", "No moments survive from a start with parallel spins.", "The band gap is direct, at the zone-boundary point k = (0, 0, 0.5). Here k is in the reciprocal axes of the conventional cell."]}, "run_times": {"relaxation_and_ground_state": ["The learned potential PET-MAD, first guess at the structure, which DFT may not use (28 atoms): 35 s on 4 vCPUs (AMD EPYC).", "r²SCAN+rVV10 single point, 2 runs (28 atoms, 48 k-points, spin-polarised): 13 s each on 16 vCPUs (AMD EPYC).", "r²SCAN+rVV10 relaxation, 4 runs (28 atoms): from 8 s (48 k-points, 2 steps) to 34 s (48 k-points, 15 steps) on 16 vCPUs (AMD EPYC), summing to 79 s.", "r²SCAN+rVV10 single point with band energies, 2 runs (28 atoms, 48 k-points): 11 s (bands at 45 k-points) and 22 s (bands at 154 k-points) on 16 vCPUs (AMD EPYC).", "Together these used 39 vCPU-minutes."]}}